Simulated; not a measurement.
{"formula": "CaHfCu2", "space_group": "P4/mmm", "property": "Bader charges", "method": {"name": "r²SCAN, with Bader's analysis of the density", "program": "our DFT code", "known_error": "In our tests on over 100 crystals, our DFT code's and VASP's mean charges of an element differed by 0.01 e in the median, and by about 0.3 e at most, in perchlorates, where our DFT code's match a calculation with all the electrons."}, "notes": ["A Bader charge is not an oxidation state: in a salt it's usually smaller, and in an alloy it also counts how the atoms share the space.", "Our own script averages the atoms' charges, and gives any maximum of the density on a bond between two like atoms of a non-metal or metalloid to those atoms.", "Electrons between the atoms, as in an electride, count as an atom's unless the density has a maximum there.", "The values leave out spin–orbit coupling."], "values": {"mean_charges_e": {"Ca": 1.28, "Hf": 1.41, "Cu": -1.35}, "mean_basin_volumes_Å3": {"Ca": 14.8, "Hf": 15.5, "Cu": 23.2}}, "structure": {"cell": {"a": 3.341, "c": 6.876}, "sites": [["Ca", "1a", 0, 0, 0], ["Hf", "1b", 0, 0, 0.5], ["Cu", "2h", 0.5, 0.5, 0.304]], "relaxed_in": "r²SCAN", "starting_structure": "a calculated one from the Alexandria database"}, "ground_state": {"method": "r²SCAN", "program": "our DFT code", "energy_above_hull_meV_per_atom": 82, "magnetic_order": "none"}, "run_times": {"this_property": ["Our DFT code, r²SCAN single point with Bader charges (4 atoms, 2,700 k-points): 21 s on 4 vCPUs (Intel Xeon)."]}}